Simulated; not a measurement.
{"formula": "PtCuZnAl", "space_group": "F-43m", "property": "orbital make-up of the electronic states", "method": {"name": "r²SCAN, with Löwdin's projections of the states", "program": "our DFT code", "known_error": "In our tests on 61 crystals, our DFT code and VASP agreed within 0.05 eV on a centre and 1 point on a share nine times in ten, but another choice of orbitals often changes a share by 10 to 60% of itself, and typically moves a centre by 0.1 eV, or by 0.3 for an early metal's d and 0.7 for a metal's p."}, "notes": ["Our DFT code projects the states on free atoms' orbitals, made orthogonal by Löwdin's method, and our own script averages over energy, so counts and shares are approximate.", "A shell's centre is the mean energy of the middle 80% of its filled states, over all its element's atoms, and its marks are the means around their 10% and 90% points. Its count includes its share of the bonds, so a formally empty shell has one too.", "In our tests against measurement (in arXiv:1505.05245 and arXiv:2007.11150), r²SCAN put the d states of Zn and Cd 1.6 to 3.2 eV too high.", "Energies are from the Fermi level, and states are counted down to −12 eV, or −17 for Zn 3d and Al 3p. A shell may have gaps between its marks, so its centre is a mean and needn't be a level. Weight in a distant band can pull a mark far out, and the centre too.", "Densities of states are of both spins, and are converged to about 5%, except beside narrow peaks and in dips. Those at the Fermi level are averaged over about 0.1 eV, so beside a steep edge they take in its tail.", "The rest of the states lies in shells that aren't named, such as most elements' outer s, or in no orbital, as between the atoms. Most metals' empty p shells aren't projected on, so their neighbours' counts and shares take in part of that weight.", "These states are calculated without spin–orbit coupling, which would split Pt 5d."], "values": {"filled_shells": {"Pt 5d": {"electrons_per_atom": 9.2, "centre_eV": -4.15, "lower_mark_eV": -6.5, "upper_mark_eV": -2.2}, "Cu 3d": {"electrons_per_atom": 9.8, "centre_eV": -3.56, "lower_mark_eV": -4.9, "upper_mark_eV": -2.6}, "Zn 3d": {"electrons_per_atom": 10.0, "centre_eV": -7.86, "lower_mark_eV": -8.2, "upper_mark_eV": -6.7}, "Al 3p": {"electrons_per_atom": 2.8, "centre_eV": -4.4, "lower_mark_eV": -8.4, "upper_mark_eV": -0.7}}, "states_at_the_fermi_level_per_eV_per_atom": 0.26, "mean_states_per_eV_per_atom_in_ranges_from_the_fermi_level": {"−1.5 to 0 eV": 0.32, "−0.3 to 0 eV": 0.28, "0 to 0.3 eV": 0.25, "0 to 1.5 eV": 0.21}, "shares_at_the_fermi_level_percent": {"Al 3p": 35, "Pt 5d": 20, "Cu 3d": 8, "Zn 3d": 1, "the rest": 37}, "states_at_the_fermi_level_per_eV_per_atom_of_its_element": {"Pt 5d": 0.21, "Cu 3d": 0.081, "Zn 3d": 0.01, "Al 3p": 0.37}}, "structure": {"cell": {"a": 6.011}, "sites": [["Pt", "4a", 0, 0, 0], ["Cu", "4b", 0.5, 0.5, 0.5], ["Zn", "4c", 0.25, 0.25, 0.25], ["Al", "4d", 0.75, 0.75, 0.75]], "relaxed_in": "r²SCAN", "starting_structure": "a calculated one from the Open Quantum Materials Database"}, "ground_state": {"method": "r²SCAN", "program": "our DFT code", "energy_above_hull_meV_per_atom": 55, "magnetic_order": "none"}, "notes_on_the_results": {"notes": ["Within 1.5 eV of the Fermi level the density of states, per eV and atom and averaged over about 0.1 eV, is highest (0.37) at the lower end of that range. Within 1.5 eV of the Fermi level it is lowest (0.16) at the upper end of that range."]}, "run_times": {"this_property": ["Our DFT code, r²SCAN single point with density of states (4 atoms, 10×10×10 k-mesh, 19×19×19 k-mesh for the density of states): 14 s on 4 vCPUs (AMD EPYC)."]}}